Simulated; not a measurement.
{"formula": "La3SbS6", "space_group": "Cmc2_1", "property": "Mössbauer parameters", "of": {"nucleus": "121Sb"}, "method": {"name": "r²SCAN+rVV10", "program": "dft", "known_error": "In our tests its isomer shifts missed 16 measured ones by 0.5 mm/s on average, and its quadrupole couplings missed 83 measured ones of various elements, three of them Sb's, by 10% in the median."}, "notes": ["The parameters are for atoms at rest. Velocities are for the γ ray of 37.13 keV. The coupling is eQVzz, for the ground level's tabulated quadrupole moment Q of −543 mb (Stone, IAEA, INDC(NDS)-0833, 2021).", "The isomer shift is against InSb, from the density at the nucleus by a straight line that is fitted to the measured shifts of 16 sites. In our tests that line put InSb itself at +0.47 mm/s, and not at zero. How well it ranks similar crystals hasn't been tested.", "Spin–orbit coupling is left out, which can move the gradients at and beside Sb. In our tests it moved some heavy elements' by next to nothing, and Bi's in Bi₂Se₃ by over half.", "The remaining notes are on the crystal's structure and ground state.", "The gap in r²SCAN+rVV10 is typically 20 to 30% too narrow, by our tests."], "structure": {"cell": {"a": 11.065, "b": 13.846, "c": 7.078}, "sites": [["La", "4a", 0, 0.0998, 0], ["La", "8b", 0.186, 0.3979, 0.0814], ["Sb", "4a", 0, 0.326, 0.6091], ["S", "4a", 0, 0.2699, 0.2306], ["S", "4a", 0, 0.4849, 0.8358], ["S", "8b", 0.162, 0.2412, 0.7846], ["S", "8b", 0.1638, 0.024, 0.2892]], "relaxed_in": "r²SCAN+rVV10", "starting_structure": "a calculated one from the Alexandria database"}, "values": {"sites": {"Sb": {"isomer_shift_mm_per_s": -6.66, "quadrupole_coupling_mm_per_s": 4.97, "Vzz_1e21_V_per_m2": -11.3, "asymmetry": 0.57, "Vzz_axis": "at 46° to its shortest bond (to S)"}}}, "ground_state": {"method": "r²SCAN+rVV10", "program": "dft", "energy_above_hull_meV_per_atom": 49, "magnetic_order": "none"}, "notes_on_the_results": {"notes": ["By Löwdin's projections, Sb's valence shell holds 1.86 s and 2.33 p electrons, of which the p orbital along the axis of Vzz holds 0.84 electrons, and the two across it 0.75 each on average. These counts move charge from anions to cations, so they compare only between sites with like neighbours, and to about 0.03 electron. In our tests an imbalance of under 0.2 electron followed the gradient poorly. In a few test crystals an s electron was worth about −19 mm/s of shift, and a p electron +1."]}, "run_times": {"this_property": ["r²SCAN+rVV10 single point with electric field gradients (20 atoms, 90 k-points): 22 s on 16 vCPUs (AMD EPYC).", "r²SCAN+rVV10 single point (20 atoms, 90 k-points): 30 s on 16 vCPUs (AMD EPYC).", "Together these used 14 vCPU-minutes."]}}